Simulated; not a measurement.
{"formula": "DyZn3P3", "space_group": "P6_3/mmc", "property": "refractive index and optical absorption", "method": {"name": "r²SCAN by independent particles, moved to HSE06's gap, without excitons, local fields, phonons or spin–orbit coupling", "program": "our DFT code", "known_error": "We have no test with 4f electrons held in the core, and in our tests on 54 other crystals with direct gaps over 1.2 eV, it missed the refractive index measured below the gap by 3% on average."}, "notes": ["The 4f electrons of Dy are held in the core, so every transition from or to them is missing, and the real crystal can absorb light below these onsets.", "The onsets share the error of HSE06's gap. In our tests on six semiconductors with 4f electrons in the core, HSE06's gap was narrower than the measured one, mostly an edge of absorption, by 0.35 eV on average and by up to 0.6.", "The remaining notes are on the crystal's structure and ground state.", "Dy is calculated as trivalent, with its 4f electrons held in the core, so their moment and levels are left out. Its PAW file is pslibrary's, regenerated with an added f projector that was set by agreement with VASP."], "caution": "Some of these results are doubtful; see the notes after them.", "values": {"refractive_index_at_long_wavelengths": 3.32, "electronic_permittivity": 11.0, "refractive_index_at_589_nm": 4.1, "refractive_index_at_589_nm_by_polarisation": {"across c": 4.09, "along c": 4.13}, "birefringence_at_long_wavelengths": 0.038, "birefringence_at_589_nm": 0.037, "abbe_number": null, "onset_of_direct_absorption_at_1_per_μm_eV": 2.08, "onset_above_band_gap_eV": 1.32, "onset_of_direct_absorption_at_10_per_μm_eV": 2.35, "direct_absorption_at_589_nm_per_μm": 1.6, "efficiency_of_an_ideal_solar_cell_0.5_μm_thick_by_direct_absorption_percent": 5.2}, "structure": {"cell": {"a": 3.97, "c": 19.762}, "sites": [["Dy", "2a", 0, 0, 0], ["Zn", "2c", "1/3", "2/3", 0.25], ["Zn", "4f", "1/3", "2/3", 0.6288], ["P", "2d", "1/3", "2/3", 0.75], ["P", "4f", "1/3", "2/3", 0.0845]], "relaxed_in": "r²SCAN", "starting_structure": "a calculated one from the Materials Project"}, "ground_state": {"method": "r²SCAN", "program": "our DFT code", "energy_above_hull_meV_per_atom": 0, "magnetic_order_without_4f_moments": "none"}, "notes_on_the_results": {"notes": ["Every transition is moved up by 0.47 eV, which makes the least direct gap 1.96 eV, as in HSE06. The band gap in HSE06 is 0.76 eV, and without phonons nothing is absorbed between the two.", "The transition across r²SCAN's least direct gap, at Γ, is weak: its Kane energy 2|p|²/m is 0.16 eV, as a mean over polarisations (0.24 across c and 0.00 along c). That is summed over the 2 transitions within about 0.03 eV of the lowest. The first transition at that point whose mean Kane energy is 1 eV or more lies 0.18 eV higher.", "Some polarisation reaches 1 per μm at 2.07 eV, and at 2.24 eV all of them do, a spread of 0.17 eV. By axis, it is first reached at 2.07 eV across c and 2.24 eV along c.", "Up to 9 eV, the mean ε₂, smoothed by 0.1 eV, has peaks of 19 at 3.4 eV and 15 at 5.1 eV.", "Light of 589 nm lies above the direct gap, so the index there is the real part of a complex one, which we haven't tested and which can change fast with the wavelength. The mean index rises by 0.5292 from 656 to 486 nm, for an Abbe number of 5.9, which doesn't count, since the crystal absorbs at or near those wavelengths.", "Sunlight (AM1.5G) offers 57.3 mA/cm² above the band gap of 0.76 eV, of which a film 500 nm thick on a mirror, with no reflection at its front, absorbs 13.0 by direct transitions. With only the radiative loss of a perfect absorber with that gap, a film's efficiency would be 5.2%. With so indirect a gap a real film also absorbs with a phonon's help, as silicon does, and could be far more efficient.", "The remaining notes are on the crystal's structure and ground state.", "In r²SCAN, a gap as narrow as this crystal's is often half the real one, or less."]}, "run_times": {"this_property": ["Our DFT code, HSE06 single point with band energies (14 atoms, 98 k-points, bands at 3 k-points): 3.4 min on 16 vCPUs (Intel Xeon).", "Our DFT code, r²SCAN single point with independent-particle optics (14 atoms, 162 k-points, 125 bands, k·p interpolation between the k-points): 91 s on 4 vCPUs (Intel Xeon).", "Our DFT code, r²SCAN single point with independent-particle optics (14 atoms, 162 k-points, 1 k-point for the optics, 30 empty bands): 59 s on 4 vCPUs (Intel Xeon).", "Together these used 65 vCPU-minutes."]}}